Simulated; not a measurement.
{"formula": "TbSb", "space_group": "Fm-3m", "property": "surface energy and work function", "of": {"face": "(1 1 1)", "termination": "half a plane of Tb, with Sb at 1.79 Å beneath it as cut"}, "method": {"name": "r²SCAN+rVV10 on a slab", "program": "our DFT code", "known_error": "In our r²SCAN tests, work functions were 0.2 eV too low on average and up to 0.7 (37 faces of 16 crystals), and five elements' mean surface energies within 21% of measurement; compounds' are untested."}, "notes": ["The surface stress is rough: in our test on one face of a metal, it went from 0.8 to 1.9 N/m with the mesh and the thickness.", "The cut leaves half of one plane on each side, and a face that ends in a whole plane can have very different values.", "The cut breaks 18.1 Tb–Sb (3.09 Å) bonds per nm², for the two new faces together.", "The slab is bare and stoichiometric. A learned potential (PET-OMat) chose its cut and starting positions, from which r²SCAN+rVV10 relaxed it. A reconstruction may have been missed, and no other thickness was tried.", "The values leave out spin–orbit coupling.", "The remaining notes are on the crystal's structure and ground state.", "Tb is calculated as trivalent, with its 4f electrons held in the core, so their moment and levels are left out. Its PAW file is pslibrary's, regenerated with an added f projector that was set by agreement with VASP.", "The ground state's values with spin–orbit coupling are our DFT code's without it, plus the changes that VASP finds in r²SCAN, since our DFT code can't add it with our PAW files that hold 4f electrons in the core."], "structure": {"cell": {"a": 6.185}, "sites": [["Tb", "4a", 0, 0, 0], ["Sb", "4b", 0.5, 0.5, 0.5]], "relaxed_in": "r²SCAN+rVV10", "starting_structure": "a measured one from the Crystallography Open Database", "slab": {"atoms": 16, "thickness_A": 14.3, "surface_cell": {"a": 4.37, "b": 7.57, "gamma": 90.0}}}, "values": {"surface_energy_J_per_m2": 1.64, "work_function_eV": 2.31, "tensile_surface_stress_averaged_over_directions_N_per_m": -0.5, "outer_atoms_move_out_from_slab_middle_A": {"Tb": -0.5}}, "ground_state": {"method": "r²SCAN+rVV10", "program": "our DFT code", "energy_above_hull_meV_per_atom": 0, "magnetic_order_without_4f_moments": "none"}, "notes_on_the_results": {"notes": ["Another cut of this face gives 1.68 J/m²."]}, "run_times": {"this_property": ["The learned potential PET-OMat, first guess at the structure, which DFT may not use (2 atoms): 9 s on 4 vCPUs (AMD EPYC).", "The learned potential PET-OMat, screening and relaxations of candidate slabs, 3 runs (at most 112 atoms): from 18 s (1 face) to 33 s (8 faces) on 16 vCPUs, summing to 69 s.", "Our DFT code, r²SCAN+rVV10 relaxation in a fixed cell, 5 runs (cell with vacuum): from 10 s (10 atoms, 81 k-points, 4 steps) to 47 s (28 atoms, 30 k-points, 4 steps) on 16 vCPUs (AMD EPYC), summing to 2.1 min.", "Our DFT code, r²SCAN+rVV10 single point, 5 runs: from 27 s (2 atoms, 3,549 k-points) to 76 s (4 atoms, 1,976 k-points) on 4 vCPUs (AMD EPYC), summing to 4.0 min.", "Our DFT code, r²SCAN+rVV10 single point, 4 runs (cell with vacuum): from 18 s (14 atoms, 117 k-points) to 48 s (16 atoms, 104 k-points) on 16 vCPUs (AMD EPYC), summing to 2.3 min.", "Together these used 1.8 vCPU-hours.", "These runs were for 5 cuts of its faces together."]}}